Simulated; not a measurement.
{"material": "amorphous SiO₂/largely crystalline HfO₂ with an oxide layer of 75% V and 25% Zr", "family": "dipole layers between amorphous silica and largely crystalline hafnia", "design": {"dopant": "Zr", "codopant": "V", "share": 75}, "added_cations_1e14_per_cm2": {"V": 5.44, "Zr": 1.81}, "method": "Learned potentials made this structure. NEP89 quenched the two films, and PET-MAD relaxed them, and then, with every mass set to 25 u, melted the middle of the stack at 5000 K, held it at 3200 K for 4.5 ps, cooled it to 1400 K in 9 ps and then to 100 K, and relaxed it. r²SCAN at 500 eV (PAW, Γ point, dipole correction) then relaxed it for up to 12 steps, towards 0.12 eV/Å. Atoms tagged 0 stayed where the potentials put them, and those tagged 2 moved as one body. The undoped stacks' and crystalline oxides' values were calculated beforehand in the DFT code, with the same PAW files. A threshold shift is the vacuum step of a blank, which is the same stack with a layer of HfO₂, less this stack's.", "check_against_measurements": "This method missed its check: for six elements, differences between mean shifts were 0.32 V off, where 0.25 was allowed and predicting no change gives 0.44. That supports a large change's direction, and not its size. The other quantities are unchecked. No measured shift was compared for V. No measured shift was compared for Zr.", "limits": "There is no silicon channel, gate metal or fixed charge, and the layer was put at the interface by hand. The potentials have no explicit long-range electrostatics. PET-MAD's energies favour large dipoles more than r²SCAN's do, so it probably exaggerates differences between layers. The slab's free faces can set its gap. The melt's height is fixed by an assumed volume for each oxide, which the added thickness mostly repeats.", "note": "This is one small glass. Its step scatters from glass to glass by 0.6 to 1.2 V, depending on the layer, so only the mean of many is a prediction. A state's shares are as the DFT code divides it among the atoms, and another division would give other shares.", "zero_of_the_shifts": "The blank only adds HfO₂ to HfO₂, which should shift nothing, yet its vacuum step lies 0.26 ± 0.05 V from that of the stack with no layer, for an unknown cause. So the zero of these shifts is unsure by about that much, and those from the blank were mostly more negative than the measured ones. This layer's mean shift is negative from the blank and positive from the stack with no layer, so the calculation doesn't show which way it moves a threshold.", "threshold_shift_of_all_cells_V": {"mean": -0.141, "standard_error": 0.065, "cells": 125, "mean_from_the_stack_with_no_layer": 0.126}, "r2SCAN": {"vacuum_step_hafnia_less_silica_eV": -0.772, "slab_gap_eV": 1.579, "highest_filled_state_shares": {"Si": 0.0, "O": 0.95, "Hf": 0.04, "V": 0.01, "Zr": 0.0}, "lowest_empty_state_shares": {"Si": 0.02, "O": 0.27, "Hf": 0.0, "V": 0.71, "Zr": 0.0}, "threshold_shift_V": -1.203, "largest_force_left_eV_per_angstrom": 0.07, "dopants": {"V": {"effective_coordination_number": 3.77, "oxygen_bond_angstrom": 1.722, "share_of_its_oxygens_on_Si": 0.27, "share_of_its_oxygens_on_Hf": 0.36}, "Zr": {"effective_coordination_number": 5.04, "oxygen_bond_angstrom": 2.064, "share_of_its_oxygens_on_Si": 0.45, "share_of_its_oxygens_on_Hf": 0.18}}, "Si_O_Si_bridges": 42, "oxygens_on_one_Si": 12, "O_O_bonds": 0}, "structure_from_the_learned_potentials": {"cell_angstrom": [10.5, 10.5, 30.0], "elements": "Si Si O O O Si O Si Si O O Si O O Si O O O O O O Si O O Si Si Si Si O O O Si O O O O Si O Si O O O O O Si O O O Si O O Si O Si O O Si O O O Si O Si O O O O O Si O Si O O O O Hf O Hf O Hf O O Hf O Hf Hf O O Hf O O O Hf O Hf O Hf O O O Hf O Hf O Hf Hf O Hf O O O O O O O O O O O O Hf O O O O Hf Hf O O Hf O O O Hf Hf Hf O Hf O O Hf O O O O V O O O Zr O V O O O O O O Zr O O O V V V O O O V O O", "tags": "011011000100011110110110101111011001110111111100100100111010000011000100212111112222122221121212211111221112212111212121221212121222212221112211111111111111111111111111111", "positions_angstrom": [[5.265, 9.789, 6.343], [7.455, 5.917, 9.396], [5.004, 7.487, 17.595], [4.364, 3.748, 6.747], [8.528, 5.383, 10.512], [1.935, 5.15, 12.135], [2.082, 4.79, 7.398], [4.171, 7.804, 8.356], [0.012, 1.104, 7.07], [3.219, 9.373, 11.968], [4.382, 6.175, 8.075], [0.307, 8.926, 6.078], [2.952, 1.602, 7.553], [0.381, 8.39, 15.03], [8.657, 10.029, 12.617], [7.513, 3.468, 12.755], [7.099, 3.792, 15.326], [5.263, 8.869, 7.72], [9.658, 3.141, 11.196], [8.329, 1.077, 12.37], [6.665, 4.502, 8.868], [2.863, 7.981, 11.18], [1.783, 2.921, 9.29], [0.81, 10.486, 6.181], [6.261, 8.473, 11.14], [8.231, 9.89, 6.315], [10.319, 8.274, 11.241], [7.558, 4.524, 13.957], [3.053, 6.437, 11.891], [4.209, 1.51, 12.049], [0.596, 0.721, 8.568], [8.236, 2.512, 11.684], [1.513, 5.372, 13.659], [3.448, 6.298, 5.707], [4.139, 8.991, 5.417], [10.06, 9.772, 11.837], [3.987, 0.113, 11.184], [7.292, 2.4, 10.376], [2.056, 1.378, 8.886], [9.184, 9.088, 17.012], [9.404, 8.14, 9.899], [8.699, 9.781, 14.225], [6.629, 7.249, 10.041], [2.615, 3.099, 17.182], [9.936, 4.553, 10.431], [5.422, 9.872, 10.763], [1.498, 8.148, 5.287], [10.365, 4.466, 8.874], [10.446, 4.584, 17.114], [6.758, 9.815, 5.656], [2.825, 8.132, 7.498], [6.087, 3.275, 9.768], [8.307, 6.558, 8.167], [2.994, 7.885, 5.89], [3.86, 7.948, 9.909], [2.978, 0.541, 9.951], [4.136, 3.164, 12.164], [8.932, 0.849, 6.706], [1.345, 8.083, 10.711], [9.318, 9.075, 5.389], [3.603, 5.219, 6.968], [0.397, 2.699, 6.959], [4.455, 2.186, 7.354], [5.073, 0.924, 6.517], [5.135, 3.774, 11.002], [0.698, 5.283, 11.125], [5.297, 2.321, 8.753], [10.45, 8.149, 7.496], [1.056, 3.74, 8.068], [7.552, 9.031, 11.928], [9.045, 8.014, 8.326], [8.076, 9.159, 7.748], [2.081, 5.674, 24.653], [3.755, 9.449, 19.31], [9.077, 5.674, 24.65], [9.085, 8.645, 19.295], [7.461, 9.99, 19.085], [0.309, 6.0, 20.48], [6.979, 6.048, 16.594], [7.331, 0.752, 20.624], [9.07, 2.865, 24.709], [2.076, 0.424, 24.659], [0.328, 1.716, 24.287], [0.332, 0.462, 22.704], [9.04, 3.237, 19.428], [9.083, 9.553, 23.19], [9.082, 0.425, 24.661], [0.327, 3.188, 22.901], [3.829, 6.964, 24.286], [5.591, 4.589, 21.085], [5.663, 9.8, 20.988], [5.578, 8.114, 24.713], [7.247, 6.113, 20.508], [5.574, 0.424, 24.646], [2.196, 3.21, 19.327], [7.336, 0.457, 22.703], [2.08, 4.302, 23.182], [5.389, 7.12, 20.427], [1.979, 9.795, 21.054], [3.813, 4.584, 19.194], [5.52, 3.269, 19.449], [2.584, 0.549, 16.946], [9.074, 4.299, 23.184], [7.315, 5.71, 22.703], [3.826, 5.889, 20.657], [3.842, 0.577, 20.589], [8.882, 4.134, 17.435], [5.572, 4.304, 23.186], [2.081, 2.866, 24.71], [0.212, 7.402, 19.004], [2.079, 8.116, 24.711], [9.061, 7.087, 20.811], [7.324, 2.228, 19.117], [5.365, 10.273, 17.569], [7.333, 8.434, 22.901], [2.125, 1.795, 20.813], [5.574, 5.672, 24.664], [9.126, 9.793, 21.038], [3.817, 0.455, 22.698], [0.331, 9.956, 19.043], [5.58, 9.545, 23.182], [5.571, 2.864, 24.71], [0.349, 3.213, 16.335], [3.83, 8.43, 22.893], [4.03, 9.043, 15.632], [3.824, 1.715, 24.279], [1.877, 8.654, 19.213], [3.826, 3.178, 22.885], [9.083, 1.832, 20.912], [7.328, 6.963, 24.287], [0.332, 8.434, 22.891], [0.333, 5.711, 22.698], [7.321, 3.184, 22.891], [0.344, 0.74, 20.607], [0.332, 6.968, 24.281], [2.08, 9.552, 23.184], [3.833, 5.707, 22.702], [5.774, 8.809, 19.081], [7.126, 4.735, 19.039], [0.31, 2.241, 19.104], [7.324, 1.718, 24.282], [9.084, 8.114, 24.713], [7.402, 7.499, 19.0], [0.497, 4.706, 18.7], [4.452, 4.012, 13.561], [1.518, 1.878, 16.146], [4.236, 6.892, 14.394], [10.053, 7.307, 12.492], [4.719, 1.509, 15.577], [10.484, 6.463, 14.308], [5.57, 1.811, 20.911], [9.862, 9.608, 15.594], [2.343, 2.303, 14.803], [6.463, 5.709, 13.574], [9.159, 4.582, 20.909], [2.193, 7.075, 20.492], [0.25, 0.603, 15.786], [1.951, 4.544, 20.992], [4.034, 3.544, 15.824], [5.52, 3.678, 17.303], [8.956, 5.246, 14.106], [0.136, 5.889, 16.266], [4.21, 0.096, 16.398], [7.106, 4.543, 16.995], [3.796, 7.312, 16.482], [2.455, 7.76, 17.389], [2.655, 3.744, 11.814], [3.895, 2.01, 19.111], [4.889, 6.206, 13.12], [5.332, 7.619, 12.188], [3.681, 5.549, 16.235]]}, "structure_after_r2SCAN": {"cell_angstrom": [10.5, 10.5, 30.0], "elements": "Si Si O O O Si O Si Si O O Si O O Si O O O O O O Si O O Si Si Si Si O O O Si O O O O Si O Si O O O O O Si O O O Si O O Si O Si O O Si O O O Si O Si O O O O O Si O Si O O O O Hf O Hf O Hf O O Hf O Hf Hf O O Hf O O O Hf O Hf O Hf O O O Hf O Hf O Hf Hf O Hf O O O O O O O O O O O O Hf O O O O Hf Hf O O Hf O O O Hf Hf Hf O Hf O O Hf O O O O V O O O Zr O V O O O O O O Zr O O O V V V O O O V O O", "tags": "011011000100011110110110101111011001110111111100100100111010000011000100212111112222122221121212211111221112212111212121221212121222212221112211111111111111111111111111111", "positions_angstrom": [[5.265, 9.789, 6.343], [7.455, 5.908, 9.385], [4.888, 7.381, 17.445], [4.364, 3.748, 6.747], [8.524, 5.372, 10.502], [1.934, 5.123, 12.116], [2.082, 4.79, 7.398], [4.171, 7.804, 8.356], [0.012, 1.104, 7.07], [3.211, 9.352, 11.965], [4.382, 6.175, 8.075], [0.307, 8.926, 6.078], [2.952, 1.602, 7.553], [0.291, 8.34, 14.945], [8.619, 9.979, 12.578], [7.467, 3.394, 12.68], [7.058, 3.686, 15.244], [5.263, 8.869, 7.72], [9.652, 3.111, 11.166], [8.329, 1.027, 12.306], [6.665, 4.502, 8.868], [2.862, 7.95, 11.188], [1.788, 2.92, 9.285], [0.81, 10.486, 6.181], [6.232, 8.438, 11.107], [8.231, 9.89, 6.315], [10.304, 8.226, 11.246], [7.556, 4.422, 13.9], [3.059, 6.396, 11.868], [4.209, 1.494, 12.016], [0.596, 0.721, 8.568], [8.234, 2.458, 11.628], [1.518, 5.348, 13.641], [3.448, 6.298, 5.707], [4.139, 8.991, 5.417], [10.052, 9.709, 11.867], [3.973, 0.087, 11.171], [7.301, 2.364, 10.315], [2.056, 1.378, 8.886], [9.047, 8.979, 16.908], [9.407, 8.134, 9.891], [8.577, 9.719, 14.18], [6.604, 7.228, 9.999], [2.512, 2.975, 17.053], [9.926, 4.537, 10.427], [5.397, 9.842, 10.738], [1.498, 8.148, 5.287], [10.365, 4.466, 8.874], [10.336, 4.5, 17.008], [6.758, 9.815, 5.656], [2.825, 8.132, 7.498], [6.101, 3.267, 9.752], [8.307, 6.558, 8.167], [2.994, 7.885, 5.89], [3.839, 7.933, 9.902], [2.967, 0.527, 9.944], [4.127, 3.141, 12.111], [8.932, 0.849, 6.706], [1.338, 8.038, 10.743], [9.318, 9.075, 5.389], [3.603, 5.219, 6.968], [0.397, 2.699, 6.959], [4.455, 2.186, 7.354], [5.073, 0.924, 6.517], [5.137, 3.768, 10.973], [0.69, 5.257, 11.119], [5.297, 2.321, 8.753], [10.45, 8.149, 7.496], [1.056, 3.74, 8.068], [7.532, 8.991, 11.867], [9.045, 8.014, 8.326], [8.076, 9.159, 7.748], [1.946, 5.541, 24.512], [3.623, 9.325, 19.17], [8.941, 5.541, 24.508], [8.949, 8.511, 19.171], [7.322, 9.866, 18.94], [0.184, 5.875, 20.359], [6.9, 5.961, 16.449], [7.198, 0.625, 20.483], [8.934, 2.732, 24.568], [1.94, 0.291, 24.518], [0.192, 1.583, 24.146], [0.196, 0.329, 22.562], [8.92, 3.093, 19.298], [8.948, 9.42, 23.048], [8.946, 0.292, 24.519], [0.192, 3.055, 22.759], [3.693, 6.831, 24.144], [5.466, 4.464, 20.939], [5.532, 9.674, 20.843], [5.443, 7.981, 24.571], [7.113, 5.987, 20.377], [5.439, 0.29, 24.504], [2.07, 3.082, 19.206], [7.201, 0.324, 22.562], [1.944, 4.168, 23.04], [5.246, 6.993, 20.274], [1.844, 9.666, 20.911], [3.681, 4.453, 19.058], [5.386, 3.139, 19.314], [2.479, 0.457, 16.773], [8.939, 4.166, 23.042], [7.179, 5.577, 22.562], [3.696, 5.756, 20.523], [3.706, 0.447, 20.45], [8.777, 4.054, 17.326], [5.436, 4.171, 23.044], [1.946, 2.733, 24.568], [0.08, 7.271, 18.888], [1.943, 7.983, 24.57], [8.924, 6.958, 20.682], [7.196, 2.111, 18.978], [5.208, 10.181, 17.427], [7.198, 8.301, 22.759], [1.99, 1.669, 20.681], [5.438, 5.539, 24.522], [8.989, 9.669, 20.898], [3.681, 0.322, 22.556], [0.204, 9.826, 18.905], [5.444, 9.412, 23.041], [5.436, 2.731, 24.568], [0.251, 3.16, 16.187], [3.694, 8.298, 22.751], [3.897, 8.936, 15.488], [3.688, 1.582, 24.138], [1.745, 8.525, 19.083], [3.69, 3.045, 22.743], [8.953, 1.706, 20.775], [7.192, 6.83, 24.146], [0.196, 8.301, 22.749], [0.198, 5.578, 22.557], [7.186, 3.051, 22.749], [0.214, 0.608, 20.468], [0.196, 6.835, 24.14], [1.945, 9.419, 23.042], [3.698, 5.574, 22.56], [5.64, 8.686, 18.947], [6.984, 4.626, 18.886], [0.182, 2.102, 18.956], [7.189, 1.585, 24.14], [8.948, 7.981, 24.571], [7.268, 7.37, 18.873], [0.403, 4.579, 18.582], [4.44, 4.002, 13.495], [1.409, 1.811, 16.003], [4.296, 6.766, 14.358], [9.99, 7.222, 12.449], [4.596, 1.462, 15.448], [10.442, 6.394, 14.267], [5.438, 1.684, 20.772], [9.751, 9.539, 15.522], [2.197, 2.224, 14.641], [6.504, 5.641, 13.494], [9.022, 4.455, 20.759], [2.073, 6.942, 20.348], [0.114, 0.538, 15.709], [1.825, 4.414, 20.86], [3.934, 3.478, 15.722], [5.398, 3.606, 17.172], [8.979, 5.095, 14.03], [0.034, 5.841, 16.215], [4.098, 0.008, 16.227], [7.0, 4.467, 16.905], [3.668, 7.225, 16.349], [2.322, 7.682, 17.247], [2.646, 3.715, 11.772], [3.766, 1.88, 18.981], [4.924, 6.116, 13.063], [5.318, 7.57, 12.151], [3.513, 5.458, 16.13]]}, "run_times": ["melt and quench of 2 cells with the learned potential PET-MAD, 64 runs (171 atoms): 2,370 to 6,006 s each on 4 vCPUs (AMD EPYC, Intel Xeon).", "r²SCAN relaxation, 128 runs (171 atoms): 114 to 1,258 s each on 16 vCPUs (AMD EPYC, Intel Xeon).", "HSE06 single point, 3 runs (171 atoms): 1,173 to 1,382 s each on 16 vCPUs (Intel Xeon)."]}